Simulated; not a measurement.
{"formula": "YCuGa", "space_group": "Pnma", "property": "relaxed structure and formation energy", "method": {"name": "r²SCAN", "program": "dft", "known_error": "On alloys and other crystals with few anions or none in our tests, it missed measured formation enthalpies by 0.05 eV per atom and volumes by 1.5% on average. Its competing phases and elements may have used any of our builds. Put on one zero, their energies agreed within 0.13 meV per atom in nine of ten, but about one magnetic run in fifty ended in another state."}, "notes": ["A learned potential took the relaxation's first steps, and DFT finished it. No distortion of lower symmetry was looked for, except any that an order of spins or orbitals brings, so the crystal may be unstable against one.", "The hull is built from a list of measured and predicted phases of these elements, in the same method. Most of those were relaxed by a learned potential and then loosely by DFT, which in a few left the potential's cell as it was.", "In our tests the cohesive energies of 22 transition metals missed by 0.4 eV per atom on average, and a compound carries its elements' errors in proportion.", "The states at the Fermi level are averaged over about 0.1 eV.", "The formation energy is relative to hcp Y (ferromagnetic in r²SCAN, unlike the real metal; the moments lower that metal by about 40 meV per Y atom), fcc Cu and α-Ga."], "values": {"formation_energy_eV_per_atom": -0.581, "energy_above_hull_meV_per_atom": 0, "cohesive_energy_eV_per_atom": 4.2, "band_gap_eV": 0.0, "states_at_fermi_level_per_eV_per_atom": 0.51, "unenhanced_sommerfeld_coefficient_mJ_per_K2_per_mol_of_atoms": 1.21, "density_g_per_cm3": 6.54, "volume_Å3_per_atom": 18.8, "magnetic_order": "none", "dimensions_of_bonding": 3, "is_polar": false, "nearest_neighbours_Å": {"Cu–Ga": 2.5, "Y–Cu": 2.98}, "neighbours": {"Y": "6 Cu at 2.98 to 3.19 Å, 6 Ga at 3.00 to 3.14 Å and 2 Y at 3.56 Å", "Cu": "4 Ga (2 at 2.50, 1 at 2.54 and 1 at 2.84 Å) and 6 Y at 2.98 to 3.19 Å", "Ga": "4 Cu (2 at 2.50, 1 at 2.54 and 1 at 2.84 Å) and 6 Y at 3.00 to 3.14 Å"}, "shortest_distances_of_other_pairs_Å": {"Ga–Ga": 3.78, "Cu–Cu": 3.78}, "lowest_mixture_of_other_formulas": [{"formula": "Y3Cu2Ga3", "space_group": "Cmcm", "share_of_atoms": 0.615, "formation_energy_eV_per_atom": -0.609, "structure_is_from": "Alexandria"}, {"formula": "Y3Cu2Ga4", "space_group": "C2/m", "share_of_atoms": 0.231, "formation_energy_eV_per_atom": -0.644, "structure_is_from": "Alexandria"}, {"formula": "YCu5", "space_group": "P6/mmm", "share_of_atoms": 0.154, "formation_energy_eV_per_atom": -0.194, "structure_is_from": "the Materials Project"}], "energy_above_that_mixture_meV_per_atom": -28}, "structure": {"cell": {"a": 7.035, "b": 4.332, "c": 7.403}, "sites": [["Y", "4c", 0.0057, 0.25, 0.2144], ["Cu", "4c", 0.2974, 0.25, 0.9173], ["Ga", "4c", 0.2004, 0.25, 0.5862]], "relaxed_in": "r²SCAN", "before_relaxation": {"source": "a calculated one from the Alexandria database", "space_group": "Pnma", "cell": {"a": 7.061, "b": 4.373, "c": 7.45}, "sites": [["Y", "4c", 0.0062, 0.25, 0.2118], ["Cu", "4c", 0.2983, 0.25, 0.917], ["Ga", "4c", 0.199, 0.25, 0.5863]]}}, "notes_on_the_results": {"notes": ["Another structure of this formula, one built by analogy with a form of DyCuGa, in space group C2/m, lies 24 meV per atom above the crystal.", "No lower state came from starting with parallel or opposed spins."]}, "run_times": {"relaxation_and_ground_state": ["The learned potential PET-MAD, first guess at the structure, which DFT may not use (12 atoms): 12 s on 4 vCPUs (Intel Xeon).", "r²SCAN single point, 8 runs (12 atoms): from 13 s (144 k-points, light settings) to 37 s (144 k-points, spin-polarised, light settings) on 4 vCPUs (AMD EPYC), summing to 3.3 min.", "r²SCAN single point, 4 runs: from 11 s (12 atoms, 144 k-points, spin-polarised, light settings) to 26 s (24 atoms, 72 k-points, spin-polarised, light settings) on 16 vCPUs (AMD EPYC), summing to 73 s.", "r²SCAN relaxation (12 atoms, 200 k-points, 5 steps): 12 s on 16 vCPUs (AMD EPYC).", "r²SCAN single point with band energies (12 atoms, 192 k-points, bands at 198 k-points): 14 s on 16 vCPUs (AMD EPYC).", "Together these used 40 vCPU-minutes."]}}